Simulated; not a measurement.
{"formula": "Ba2SrUO6", "space_group": "R-3", "property": "infrared spectrum", "method": {"name": "r²SCAN, from the harmonic vibrations at Γ and the Born charges", "program": "dft", "known_error": "In our tests of r²SCAN on 200 measured infrared and Raman lines of 41 crystals, half of the frequencies were within 1.6% and nine in ten within 7%, soft ones worst, but no intensity was compared with a measurement."}, "notes": ["By symmetry, the optical modes are 4Ag + 4Eg, seen in Raman spectra alone; and 5Au + 5Eu, seen in infrared spectra alone.", "Only a few kinds of bond are examined in naming a mode's motion, so it may also stretch others.", "The lines are at their harmonic, transverse frequencies, and a negative one is imaginary. Stability away from Γ wasn't calculated. Intensities are areas, averaged over directions and for a mole of the formula as it's written. A relative one has the largest as 100, and is null where symmetry forbids the line. Brackets give the direction of the field that is absorbed. Only the main shares of the kinetic energy are given.", "In our test on UO₂F₂, two programs' U–O stretches differed by 5 to 7%.", "The values leave out spin–orbit coupling.", "The remaining notes are on the crystal's structure and ground state.", "A real form can lie above another if it is made at high pressure or temperature. DFT can also misrank two forms, as r²SCAN puts rutile above anatase, and hcp Co above bcc.", "Where empty 5f levels set the gap, that in r²SCAN can be far narrower than a hybrid functional's, and we haven't tested it against measurement.", "With spin–orbit coupling a gap in r²SCAN is usually too narrow, so it needn't be nearer the real one than the gap without."], "caution": "Some of these results are doubtful; see the notes after them.", "values": {"infrared_active_lines": 10, "strongest_line_cm-1": 511, "its_intensity_km_per_mol": 3332, "total_intensity_km_per_mol": 7725, "highest_polar_longitudinal_frequency_cm-1": 644, "lines": [{"frequency_cm-1": -23, "symmetry": "Eg", "relative_intensity": null, "raman_active": true, "kinetic_energy": "O 72%, Ba 28%", "motion": "turns UO₆ groups"}, {"frequency_cm-1": 61, "symmetry": "Au (∥ c)", "relative_intensity": 10, "raman_active": false, "kinetic_energy": "Ba 54%, O 27%, U 18%"}, {"frequency_cm-1": 67, "symmetry": "Ag", "relative_intensity": null, "raman_active": true, "kinetic_energy": "Ba 97%"}, {"frequency_cm-1": 106, "symmetry": "Eu (⊥ c)", "relative_intensity": 11, "raman_active": false, "kinetic_energy": "Ba 52%, O 23%, U 22%"}, {"frequency_cm-1": 129, "symmetry": "Eg", "relative_intensity": null, "raman_active": true, "kinetic_energy": "Ba 72%, O 28%"}, {"frequency_cm-1": 161, "symmetry": "Au (∥ c)", "relative_intensity": 5, "raman_active": false, "kinetic_energy": "Sr 82%"}, {"frequency_cm-1": 173, "symmetry": "Eu (⊥ c)", "relative_intensity": 11, "raman_active": false, "kinetic_energy": "Sr 76%"}, {"frequency_cm-1": 199, "symmetry": "Eu (⊥ c)", "relative_intensity": 0, "raman_active": false, "kinetic_energy": "O 75%, U 15%", "motion": "bends UO₆ groups"}, {"frequency_cm-1": 232, "symmetry": "Ag", "relative_intensity": null, "raman_active": true, "kinetic_energy": "O 100%", "motion": "turns UO₆ groups"}, {"frequency_cm-1": 236, "symmetry": "Au (∥ c)", "relative_intensity": 5, "raman_active": false, "kinetic_energy": "O 58%, U 36%", "motion": "bends UO₆ groups"}, {"frequency_cm-1": 291, "symmetry": "Ag", "relative_intensity": null, "raman_active": true, "kinetic_energy": "O 97%", "motion": "bends UO₆ groups"}, {"frequency_cm-1": 296, "symmetry": "Eu (⊥ c)", "relative_intensity": 36, "raman_active": false, "kinetic_energy": "O 83%", "motion": "bends UO₆ groups"}, {"frequency_cm-1": 304, "symmetry": "Au (∥ c)", "relative_intensity": 0, "raman_active": false, "kinetic_energy": "O 99%", "motion": "bends UO₆ groups"}, {"frequency_cm-1": 334, "symmetry": "Eg", "relative_intensity": null, "raman_active": true, "kinetic_energy": "O 100%", "motion": "bends UO₆ groups"}, {"frequency_cm-1": 429, "symmetry": "Eg", "relative_intensity": null, "raman_active": true, "kinetic_energy": "O 100%", "motion": "stretches U–O antisymmetrically"}, {"frequency_cm-1": 499, "symmetry": "Au (∥ c)", "relative_intensity": 52, "raman_active": false, "kinetic_energy": "O 91%", "motion": "stretches U–O antisymmetrically"}, {"frequency_cm-1": 511, "symmetry": "Eu (⊥ c)", "relative_intensity": 100, "raman_active": false, "kinetic_energy": "O 91%", "motion": "stretches U–O antisymmetrically"}, {"frequency_cm-1": 722, "symmetry": "Ag", "relative_intensity": null, "raman_active": true, "kinetic_energy": "O 100%", "motion": "stretches U–O symmetrically"}]}, "structure": {"cell": {"a": 6.331, "c": 15.067}, "sites": [["Ba", "6c", 0, 0, 0.2539], ["Sr", "3a", 0, 0, 0], ["U", "3b", 0, 0, 0.5], ["O", "18f", 0.0352, 0.4366, 0.246]], "relaxed_in": "r²SCAN", "starting_structure": "a calculated one from the Materials Project"}, "ground_state": {"method": "r²SCAN", "program": "dft", "energy_above_hull_meV_per_atom": 7, "magnetic_order": "none"}, "notes_on_the_results": {"notes": ["The Born charges, as means over directions and each element's atoms, are 2.68 for Ba, 2.94 for Sr, 5.24 for U and −2.26 for O. A line's dipole needn't follow from the mean Born charges, since their principal values run from −3.73 to −1.42 for O.", "The lowest vibration at Γ, at 23i cm⁻¹, is too near zero to tell whether the crystal would distort.", "The remaining notes are on the crystal's structure and ground state.", "The crystal lies 7 meV per atom above another structure of this formula, one from the Materials Project in space group P2_1/c."]}, "run_times": {"this_property": ["r²SCAN DFPT Γ-point phonons, permittivity and Born charges with their ground state (10 atoms, 98 k-points, 256-point k-mesh for the field's response in a reduced basis, 640-point k-mesh for the sum of the electric susceptibility): 6.8 min on 16 vCPUs (Intel Xeon)."]}}